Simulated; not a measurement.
{"formula": "Ba6N3ClF2", "space_group": "P-3m1", "property": "band gap", "method": {"name": "HSE06, without phonons or spin–orbit coupling, but for the values that name the coupling", "program": "dft", "known_error": "In our tests on 150 semiconductors to which it gave 1 to 4 eV, HSE06 missed the measured gap by 0.3 eV on average, and was up to about 1 eV too narrow in ionic ones."}, "structure": {"cell": {"a": 4.009, "c": 20.708}, "sites": [["Ba", "2c", 0, 0, 0.2424], ["Ba", "2d", "1/3", "2/3", 0.0721], ["Ba", "2d", "1/3", "2/3", 0.6135], ["N", "1a", 0, 0, 0], ["N", "2d", "1/3", "2/3", 0.3145], ["Cl", "1b", 0, 0, 0.5], ["F", "2d", "1/3", "2/3", 0.8427]], "relaxed_in": "r²SCAN+rVV10", "starting_structure": "a calculated one, made by putting other elements into a structure from the Materials Project or the Crystallography Open Database and relaxing it with the learned potential PET-OMat"}, "values": {"band_gap_eV": 1.85, "gap_type": "direct", "valence_top_at": "M", "conduction_bottom_at": "M", "least_direct_gap_eV": 1.85, "band_gap_with_spin_orbit_eV": 1.84}, "ground_state": {"method": "r²SCAN+rVV10", "program": "dft", "energy_above_hull_meV_per_atom": 2, "band_gap_eV": 1.11, "magnetic_order": "none"}, "notes_on_the_results": {"notes": ["The gap with spin–orbit coupling is HSE06's, less the 0.01 eV that the coupling takes from the gap in r²SCAN on this structure."]}, "run_times": {"this_property": ["HSE06 single point with band energies (12 atoms, 98 k-points, bands at 4 k-points): 20 s on 16 vCPUs (AMD EPYC).", "r²SCAN single point, 2 runs (12 atoms): 5 s (36 k-points) and 9 s (162 k-points) on 4 vCPUs (AMD EPYC).", "r²SCAN single point with band energies, 2 runs (12 atoms, 36 k-points): 6 s (bands at 7 k-points) and 10 s (bands at 34 k-points) on 4 vCPUs (AMD EPYC).", "r²SCAN+SOC single point with band energies (12 atoms, 36 k-points, with a search for the band edges over many further k-points): 9 s on 16 vCPUs (AMD EPYC).", "Together these used 9.7 vCPU-minutes.", "Of these, the runs added for a study of the band edges with spin–orbit coupling (methods run: r²SCAN, r²SCAN+SOC) used 4.4 vCPU-minutes.", "A calculation may also rest on runs that weren't added for it."]}}